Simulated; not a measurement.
{"material": "Hf0.5Zr0.5O2 with Ge on 6.25% of the cation sites, as a (111) film at -3% biaxial strain", "wanted": "its permittivity, stiffness and piezoelectric constants", "series": ["Hf0.5Zr0.5O2 with 2 X on cation sites, in a cell of 32 formula units, as a (111) film at -3% strain: the element X changes", "Hf0.5Zr0.5O2 with 2 Ge on cation sites, in a cell of 32 formula units, as a (111) film: the strain changes", "Fluorite oxides with 2 Ge on cation sites, in a cell of 32 formula units, as a (111) film at -3% strain: the host changes"], "method": "Plane-wave PAW DFT in our DFT code, at 0 K, in a neutral periodic cell of 32 formula units, Hf15Zr15Ge2O64, with a smooth cutoff centred at 570 eV (510 in HSE06). Structures were searched with the learned potential PET-MAD, and relaxed on the forces of r²SCAN+rVV10. The cations are in one fixed quasi-random arrangement. The search for the tetragonal phase leans against forms in which Hf and Zr lose their eighth bond, so such a form can lie lower. The film is a bulk cell with no surfaces, whose plane is held at this strain from the same composition's stress-free polar phase (positive is tensile). It can stretch and shear out of that plane. The other phases are clamped to that plane, each in the lowest of the orientations that fit it best. One that wasn't found may last in an orientation that fits less well. Values in r²SCAN, PBEsol and LDA are each relaxed again in that functional, on its own lattice. Gaps are between the last filled and the first empty level on four k-points that include Γ, after a search for lower electronic states, and HSE06's are on the r²SCAN+rVV10 structures. Optical permittivities and Born charges are by perturbation theory, on k-points that our DFT code refines. The ions' harmonic response, the stiffness and the Berry phases are by finite differences on the k-point (¼, ¼, ¼).", "definitions": "Permittivities are relative and at fixed strain, stiffnesses are at fixed field, and piezoelectric constants are the proper ones. All are those of one domain, with no part from moving walls, hopping defects or a change of phase. Axes 1, 2 and 3 are x, y and z, which lie along or near each cell's a, b and c. In the polar phase a is the long axis, and c points along the polarisation as counted from the fluorite structure. The tetragonal phase has a cell like the fluorite's, and its fourfold axis is that of its largest shift, which is usually a. d33f is along the normal of the film, with the plane across it clamped. A mean is a third of the trace. Stiffnesses are the slopes of the stress in the strained state, and C13 is that of σ3. The effective polar frequency is that at which one vibration with all the Born charges' strength would give the ions' part of the permittivity. The shifts are means along axis 3, for a field or a strain along it, and linearity is tested only there. Coordinations are Hoppe's effective ones.", "known_errors": ["Mean errors of r²SCAN+rVV10 against measurements at room temperature, with marks that were set beforehand: monoclinic and polar fluorites' static permittivity, 17% on 4 values (mark 25%); bulk yttria-stabilised zirconia's static permittivity, 21% on 4 values (mark 20%) and 44% on 1 change with doping, which misses; doped tetragonal and cubic films' static permittivity, 41% on 6 values (mark 25%), which misses; yttria-stabilised zirconia's optical permittivity, 9% on 1 value (mark 10%).", "For HfO2 and its alloys alone, the sizes were off by these amounts: static permittivity −31 to +145% (8 values).", "For ZrO2 and its alloys alone, the sizes were off by these amounts: static permittivity −11 to +27% (6 values); optical permittivity +9% (1 value).", "Laboratories differ by up to about half on these permittivities. Stiffnesses, piezoelectric constants, strained films and uncompensated vacancies weren't checked against measurements.", "Against denser k-meshes, in one or two doped cells, the semilocal permittivities, stiffnesses and e33 moved by 0.2% at most, and the shears' e by under 2%, but the one k-point splits tetragonal HfO2's two equal principal values by up to 6%.", "In 16 polar cells VASP, along our DFT code's patterns of shifts, differed on average by 2.9% in the ions' part of ε33, 3.7% in e33 and 0.6% in C33.", "In 3 doped hafnias, the standard deviation between two or three quasi-random arrangements was 0 to 2% in the monoclinic phase's mean static permittivity, 1 to 5% in the polar one's, 18 to 39% in the tetragonal one's and 7 to 43% in e33.", "In 5 doped zirconias, the standard deviation between two or three quasi-random arrangements was 0 to 1% in the monoclinic phase's mean static permittivity, 1 to 10% in the polar one's, 2 to 7% in the tetragonal one's and 3 to 32% in e33."], "doubts": ["Some of these results are doubtful; see the notes after them."], "phases": {"polar orthorhombic (Pca2₁)": {"not_found": "It relaxed to a structure nearer to the tetragonal phase. It ended 0.27 Å rms from the pure tetragonal phase, with 0 atoms over 0.7 Å from its sites, and 17% of the way to the polar phase."}, "tetragonal (P4₂/nmc)": {"orientation": "It has its fourfold axis at about 55° to the film's normal.", "mean_static_permittivity": {"r²SCAN+rVV10": 28.7, "r²SCAN": 28.2, "PBEsol": 28.5, "LDA": 31.9}, "static_permittivity_normal_to_the_film": {"r²SCAN+rVV10": 28.7, "r²SCAN": 24.9, "PBEsol": 33.0, "LDA": 37.3}, "static_permittivity's_principal_values": {"r²SCAN+rVV10": [17.3, 33.7, 35.2], "r²SCAN": [17.1, 29.8, 37.7], "PBEsol": [17.1, 29.3, 39.1], "LDA": [18.5, 32.3, 44.8]}, "mean_optical_permittivity": {"r²SCAN+rVV10": 4.8, "r²SCAN": 4.75, "PBEsol": 5.14, "LDA": 5.26}, "gap_eV": {"r²SCAN+rVV10": 4.69, "r²SCAN": 4.73, "PBEsol": 4.04, "LDA": 4.12, "HSE06": 5.84}, "lattice_constants_A": {"r²SCAN+rVV10": [5.253, 5.041, 5.048], "r²SCAN": [5.3, 5.058, 5.066], "PBEsol": [5.256, 5.071, 5.089], "LDA": [5.166, 4.993, 5.002]}, "share_of_Hf_and_Zr_with_eight_bonds_of_those_that_vacancies_allow": {"r²SCAN+rVV10": 0.57, "r²SCAN": 0.43, "PBEsol": 0.23, "LDA": 0.77}, "what_explains_them_in_r²SCAN+rVV10": {"angles_deg": [86.4, 86.9, 86.6], "volume_per_cation_site_A3": 33.25, "density_g_per_cm3": 8.139, "by_element": {"Ge": {"coordination": 4.0, "bond_A": 1.784, "bader_charge_e": 2.51, "mean_born_charge_e": 3.96, "shift_against_O_pm_per_MV_per_cm": 0.87}, "Hf": {"coordination": 6.2, "bond_A": 2.112, "bader_charge_e": 2.73, "mean_born_charge_e": 5.24, "shift_against_O_pm_per_MV_per_cm": 1.46}, "Zr": {"coordination": 6.6, "bond_A": 2.136, "bader_charge_e": 2.69, "mean_born_charge_e": 5.28, "shift_against_O_pm_per_MV_per_cm": 1.1}, "O": {"coordination": 3.0, "bond_A": 2.09, "bader_charge_e": -1.35, "mean_born_charge_e": -2.59}}, "mean_stress_in_the_plane_GPa": -3.0, "anions'_mean_tetragonal_shift_along_a_b_c_A": [0.32, 0.01, 0.06], "effective_polar_frequency_per_cm": 264, "ions'_part_of_the_permittivity_33": {"linear": 30.2, "between fields of ±1 MV/cm": 30.3}}}, "monoclinic (P2₁/c)": {"not_found": "It relaxed to a structure nearer to the tetragonal phase. It ended 0.32 Å rms from the pure tetragonal phase, with 0 atoms over 0.7 Å from its sites, and 35% of the way to the monoclinic phase."}}, "changes": {"from": "Hf0.5Zr0.5O2 with Ge on 6.25% of the cation sites, as a (111) film at 0% biaxial strain", "the tetragonal phase's static permittivity normal to the film, with its fourfold axis at about 55° to the film's normal": {"r²SCAN+rVV10": -20.6, "r²SCAN": -17.9, "PBEsol": -13.7, "LDA": -0.9, "methods_agree_on_the_sign": "yes", "note": "In at least one method the other case's tetragonal cell is far from its pure phase."}}, "r²SCAN+rVV10_structure_of_the_tetragonal_phase": {"cell_A": [[10.496, 0.339, 0.289], [0.257, 10.074, 0.289], [0.257, 0.339, 10.088]], "fractional_positions": {"Ge": "0.9965 0.9910 0.9942; 0.2534 0.5089 0.2544", "Hf": "0.9957 0.0010 0.4854; 0.0014 0.2419 0.7465; 0.9888 0.4970 0.4898; 0.9951 0.7463 0.2478; 0.2478 0.2618 0.4993; 0.2379 0.7507 0.4933; 0.5086 0.2447 0.2507; 0.4936 0.2418 0.7397; 0.5021 0.5031 0.9845; 0.4954 0.4851 0.4881; 0.4953 0.7389 0.2382; 0.7551 0.0144 0.7604; 0.7412 0.2568 0.9956; 0.7581 0.2576 0.5081; 0.7535 0.7614 0.0086", "Zr": "0.9901 0.2336 0.2307; 0.9907 0.4875 0.9937; 0.0119 0.7521 0.7530; 0.2590 0.0124 0.2561; 0.2582 0.0032 0.7560; 0.2583 0.2645 0.0177; 0.2496 0.4961 0.7582; 0.2541 0.7516 0.0001; 0.4923 0.9949 0.9914; 0.4905 0.9798 0.4930; 0.4879 0.7353 0.7277; 0.7444 0.9947 0.2599; 0.7551 0.5040 0.2551; 0.7595 0.5199 0.7561; 0.7609 0.7631 0.5197", "O": "0.1525 0.1281 0.1302; 0.0998 0.1453 0.3833; 0.1582 0.1365 0.6382; 0.0846 0.0928 0.8780; 0.0959 0.3695 0.1188; 0.1621 0.4082 0.3697; 0.0947 0.3775 0.6147; 0.1478 0.3528 0.8668; 0.1639 0.6318 0.1587; 0.0831 0.6538 0.4083; 0.1550 0.6353 0.6465; 0.1067 0.6142 0.8952; 0.0832 0.8671 0.0914; 0.1413 0.8852 0.3527; 0.0984 0.8755 0.6031; 0.1648 0.8470 0.8430; 0.4050 0.1395 0.1277; 0.3470 0.1161 0.3864; 0.4092 0.1123 0.6316; 0.3414 0.1235 0.8831; 0.3396 0.4026 0.1402; 0.4075 0.3533 0.3890; 0.3443 0.3657 0.6328; 0.4014 0.3704 0.8843; 0.4139 0.6470 0.0969; 0.3386 0.6110 0.3543; 0.3962 0.6202 0.6020; 0.3533 0.6200 0.8623; 0.3387 0.8887 0.1158; 0.3932 0.8592 0.3713; 0.3449 0.8688 0.6182; 0.4076 0.8710 0.8692; 0.6583 0.1301 0.1316; 0.5960 0.1086 0.3758; 0.6570 0.1297 0.6302; 0.5943 0.1391 0.8832; 0.5905 0.3739 0.1157; 0.6556 0.3588 0.3644; 0.5951 0.3682 0.6161; 0.6507 0.3904 0.8702; 0.6578 0.6229 0.1162; 0.5899 0.6043 0.3565; 0.6483 0.6225 0.6147; 0.6040 0.6380 0.8656; 0.5919 0.8802 0.1329; 0.6443 0.8596 0.3829; 0.6018 0.8749 0.6331; 0.6582 0.8947 0.8903; 0.9081 0.0975 0.1063; 0.8473 0.1266 0.3639; 0.9094 0.1331 0.6129; 0.8406 0.1506 0.8552; 0.8437 0.3597 0.1213; 0.9075 0.3740 0.3666; 0.8442 0.3850 0.6185; 0.9004 0.3854 0.8641; 0.9117 0.6091 0.1346; 0.8414 0.6262 0.3791; 0.9053 0.6295 0.6291; 0.8552 0.6416 0.8770; 0.8366 0.8496 0.1508; 0.8959 0.8762 0.3840; 0.8541 0.8806 0.6425; 0.9086 0.8922 0.8934"}}, "notes_on_the_results": {"doubts": ["In every method the tetragonal cell has distorted with the cell's own period, and only 23 to 77% of the Hf and Zr that could have eight bonds keep them. That can halve its permittivity."]}, "run_times": ["one phase's search with PET-MAD, and its r²SCAN+rVV10 relaxations in our DFT code, 3 runs (96 atoms): 207 to 269 s each on 4 vCPUs (AMD EPYC).", "one phase's search with PET-MAD, and its r²SCAN+rVV10 relaxations in our DFT code, 3 runs (96 atoms): 261 to 328 s each on 8 vCPUs (AMD EPYC).", "one phase's r²SCAN+rVV10 relaxations in our DFT code as a clamped film, with starts and steps from PET-MAD, 3 runs (96 atoms): 246 to 764 s each on 8 vCPUs (AMD EPYC, Intel Xeon).", "r²SCAN+rVV10 relaxations and responses to fields and strains, for 1 phase, in our DFT code (96 atoms): 811 s on 16 vCPUs (AMD EPYC).", "the phases relaxed again in r²SCAN, in our DFT code, with steps from PET-MAD (96 atoms): 101 s on 8 vCPUs (AMD EPYC).", "r²SCAN relaxations and responses to fields and strains, for 1 phase, in our DFT code (96 atoms): 386 s on 16 vCPUs (AMD EPYC 9R45).", "the phases relaxed again in PBEsol, in our DFT code, with steps from PET-MAD (96 atoms): 145 s on 8 vCPUs (AMD EPYC).", "PBEsol relaxations and responses to fields and strains, for 1 phase, in our DFT code (96 atoms): 312 s on 16 vCPUs (AMD EPYC 9R45).", "the phases relaxed again in LDA, in our DFT code, with steps from PET-MAD (96 atoms): 72 s on 8 vCPUs (AMD EPYC).", "LDA relaxations and responses to fields and strains, for 1 phase, in our DFT code (96 atoms): 436 s on 16 vCPUs (Intel Xeon).", "HSE06 single points in our DFT code, with a search for lower electronic states (96 atoms): 14 s on one H100."]}